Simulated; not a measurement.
{"series": "recombinative desorption, as the site's atoms change (reaction: CH₃* + H* → CH₄(g); crystal: Si; face: (001)-2×1 with unrebonded SB steps; cover of the other sites: H; site: two neighbouring atoms of a step's edge)", "what_changes": "the site's atoms", "about": "These values are gathered from the members' own records, and the series may have further members that aren't given here. A pair of members is compared in the methods that have both. The methods disagree on it if two put it in opposite orders, each by more than any stated margin, and it's otherwise too close to tell if one is within that margin. Signs are counted likewise. A percentage is null where the mean size is within the margin. Agreement between methods doesn't show that they're right.", "quantities": [{"quantity": "the barrier from the lowest earlier minimum on the surface to the saddle, in eV", "methods_and_checks": ["Plane-wave PAW DFT on slabs in the DFT code, with no zero-point terms. A learned potential proposed the structures, r²SCAN+rVV10 converged them, and any other method is a single point on those. This sort of step missed our check against measurements. Against 6 measured barriers to the desorption of H₂ from Si, Ge and diamond, and of HCl and HBr from Ge, with zero-point terms added and the lowest of our mechanisms for each, r²SCAN+rVV10 was off by 0.33 eV on average (15% of their mean size), and too high in 4. On the same structures the error was 0.34 eV (15%) in HSE06-D3(BJ), 0.43 eV (19%) in rev-vdW-DF2, 0.49 eV (21%) in RPBE. Of 8 differences over 0.3 eV between those cases, r²SCAN+rVV10 had the right sign in 8, and was off by 0.63 eV (39%) on average. Most of the references rest on desorption peaks with an assumed prefactor, and are uncertain by about 15%. The largest misses, on diamond, are each for one mechanism. RPBE has no dispersion term, so can put a state that dispersion binds, as it does a large adsorbed molecule, far too high. The methods' agreement is therefore also counted without it. A value “on a cluster” is a hybrid's on the slab, corrected to the named method on a cluster that is cut from it, and so isn't independent of that hybrid's."], "members": [{"member": "at two neighbouring atoms of a step's edge (Ge–CH₃ and Ge–H)", "note": "Its own record lists a doubt.", "r²SCAN+rVV10": 2.48, "CCSD(T) on a cluster": 2.82, "HSE06-D3(BJ)": 2.57, "rev-vdW-DF2": 2.26, "RPBE": 2.34, "ωB97M-V on a cluster": 2.82}, {"member": "at two neighbouring atoms of a step's edge (Si–CH₃ and Ge–H)", "note": "Its own record lists a doubt.", "r²SCAN+rVV10": 2.7, "CCSD(T) on a cluster": 3.0, "HSE06-D3(BJ)": 2.75, "rev-vdW-DF2": 2.49, "RPBE": 2.56, "ωB97M-V on a cluster": 3.0}, {"member": "at two neighbouring atoms of a step's edge (Si–CH₃ and Si–H)", "note": "Its own record lists a doubt.", "r²SCAN+rVV10": 2.99, "CCSD(T) on a cluster": 3.28, "HSE06-D3(BJ)": 2.99, "rev-vdW-DF2": 2.81, "RPBE": 2.87, "ωB97M-V on a cluster": 3.25}], "agreement": {"margin": 0.03, "all methods but CCSD(T) on a cluster and RPBE and ωB97M-V on a cluster": {"on_each_member's_sign": {"agree": 3, "disagree": 0}, "on_each_pair's_order": {"agree": 3, "disagree": 0}}, "all methods": {"on_each_member's_sign": {"agree": 3, "disagree": 0}, "on_each_pair's_order": {"agree": 3, "disagree": 0}}, "HSE06-D3(BJ) against r²SCAN+rVV10": {"on_each_member's_sign": {"agree": 3, "disagree": 0}, "on_each_pair's_order": {"agree": 3, "disagree": 0}, "mean_difference": 0.0467, "mean_absolute_difference_as_percent_of_the_mean_size": 1.7, "mean_absolute_difference_in_changes_between_members_as_percent_of_their_mean_size": 17.6}, "rev-vdW-DF2 against r²SCAN+rVV10": {"on_each_member's_sign": {"agree": 3, "disagree": 0}, "on_each_pair's_order": {"agree": 3, "disagree": 0}, "mean_difference": -0.203, "mean_absolute_difference_as_percent_of_the_mean_size": 7.5, "mean_absolute_difference_in_changes_between_members_as_percent_of_their_mean_size": 7.8}, "CCSD(T) on a cluster against r²SCAN+rVV10": {"on_each_member's_sign": {"agree": 3, "disagree": 0}, "on_each_pair's_order": {"agree": 3, "disagree": 0}, "mean_difference": 0.31, "mean_absolute_difference_as_percent_of_the_mean_size": 11.4, "mean_absolute_difference_in_changes_between_members_as_percent_of_their_mean_size": 9.8}, "RPBE against r²SCAN+rVV10": {"on_each_member's_sign": {"agree": 3, "disagree": 0}, "on_each_pair's_order": {"agree": 3, "disagree": 0}, "mean_difference": -0.133, "mean_absolute_difference_as_percent_of_the_mean_size": 4.9, "mean_absolute_difference_in_changes_between_members_as_percent_of_their_mean_size": 3.9}, "ωB97M-V on a cluster against r²SCAN+rVV10": {"on_each_member's_sign": {"agree": 3, "disagree": 0}, "on_each_pair's_order": {"agree": 3, "disagree": 0}, "mean_difference": 0.3, "mean_absolute_difference_as_percent_of_the_mean_size": 11.0, "mean_absolute_difference_in_changes_between_members_as_percent_of_their_mean_size": 15.7}}}, {"quantity": "the largest rise on the whole way from the reactants to the products, any desorption included, in eV", "methods_and_checks": ["Plane-wave PAW DFT on slabs in the DFT code, with no zero-point terms. A learned potential proposed the structures, r²SCAN+rVV10 converged them, and any other method is a single point on those. This sort of step missed our check against measurements. Against 6 measured barriers to the desorption of H₂ from Si, Ge and diamond, and of HCl and HBr from Ge, with zero-point terms added and the lowest of our mechanisms for each, r²SCAN+rVV10 was off by 0.33 eV on average (15% of their mean size), and too high in 4. On the same structures the error was 0.34 eV (15%) in HSE06-D3(BJ), 0.43 eV (19%) in rev-vdW-DF2, 0.49 eV (21%) in RPBE. Of 8 differences over 0.3 eV between those cases, r²SCAN+rVV10 had the right sign in 8, and was off by 0.63 eV (39%) on average. Most of the references rest on desorption peaks with an assumed prefactor, and are uncertain by about 15%. The largest misses, on diamond, are each for one mechanism. RPBE has no dispersion term, so can put a state that dispersion binds, as it does a large adsorbed molecule, far too high. The methods' agreement is therefore also counted without it. A value “on a cluster” is a hybrid's on the slab, corrected to the named method on a cluster that is cut from it, and so isn't independent of that hybrid's."], "members": [{"member": "at two neighbouring atoms of a step's edge (Ge–CH₃ and Ge–H)", "note": "Its own record lists a doubt.", "r²SCAN+rVV10": 2.48, "CCSD(T) on a cluster": 2.82, "HSE06-D3(BJ)": 2.57, "rev-vdW-DF2": 2.26, "RPBE": 2.34, "ωB97M-V on a cluster": 2.82}, {"member": "at two neighbouring atoms of a step's edge (Si–CH₃ and Ge–H)", "note": "Its own record lists a doubt.", "r²SCAN+rVV10": 2.7, "CCSD(T) on a cluster": 3.0, "HSE06-D3(BJ)": 2.75, "rev-vdW-DF2": 2.49, "RPBE": 2.56, "ωB97M-V on a cluster": 3.0}, {"member": "at two neighbouring atoms of a step's edge (Si–CH₃ and Si–H)", "note": "Its own record lists a doubt.", "r²SCAN+rVV10": 2.99, "CCSD(T) on a cluster": 3.28, "HSE06-D3(BJ)": 2.99, "rev-vdW-DF2": 2.81, "RPBE": 2.87, "ωB97M-V on a cluster": 3.25}], "agreement": {"margin": 0.03, "all methods but CCSD(T) on a cluster and RPBE and ωB97M-V on a cluster": {"on_each_member's_sign": {"agree": 3, "disagree": 0}, "on_each_pair's_order": {"agree": 3, "disagree": 0}}, "all methods": {"on_each_member's_sign": {"agree": 3, "disagree": 0}, "on_each_pair's_order": {"agree": 3, "disagree": 0}}, "HSE06-D3(BJ) against r²SCAN+rVV10": {"on_each_member's_sign": {"agree": 3, "disagree": 0}, "on_each_pair's_order": {"agree": 3, "disagree": 0}, "mean_difference": 0.0467, "mean_absolute_difference_as_percent_of_the_mean_size": 1.7, "mean_absolute_difference_in_changes_between_members_as_percent_of_their_mean_size": 17.6}, "rev-vdW-DF2 against r²SCAN+rVV10": {"on_each_member's_sign": {"agree": 3, "disagree": 0}, "on_each_pair's_order": {"agree": 3, "disagree": 0}, "mean_difference": -0.203, "mean_absolute_difference_as_percent_of_the_mean_size": 7.5, "mean_absolute_difference_in_changes_between_members_as_percent_of_their_mean_size": 7.8}, "CCSD(T) on a cluster against r²SCAN+rVV10": {"on_each_member's_sign": {"agree": 3, "disagree": 0}, "on_each_pair's_order": {"agree": 3, "disagree": 0}, "mean_difference": 0.31, "mean_absolute_difference_as_percent_of_the_mean_size": 11.4, "mean_absolute_difference_in_changes_between_members_as_percent_of_their_mean_size": 9.8}, "RPBE against r²SCAN+rVV10": {"on_each_member's_sign": {"agree": 3, "disagree": 0}, "on_each_pair's_order": {"agree": 3, "disagree": 0}, "mean_difference": -0.133, "mean_absolute_difference_as_percent_of_the_mean_size": 4.9, "mean_absolute_difference_in_changes_between_members_as_percent_of_their_mean_size": 3.9}, "ωB97M-V on a cluster against r²SCAN+rVV10": {"on_each_member's_sign": {"agree": 3, "disagree": 0}, "on_each_pair's_order": {"agree": 3, "disagree": 0}, "mean_difference": 0.3, "mean_absolute_difference_as_percent_of_the_mean_size": 11.0, "mean_absolute_difference_in_changes_between_members_as_percent_of_their_mean_size": 15.7}}}, {"quantity": "the reaction energy, in eV", "methods_and_checks": ["Plane-wave PAW DFT on slabs in the DFT code, with no zero-point terms. A learned potential proposed the structures, r²SCAN+rVV10 converged them, and any other method is a single point on those. This sort of step missed our check against measurements. Against 6 measured barriers to the desorption of H₂ from Si, Ge and diamond, and of HCl and HBr from Ge, with zero-point terms added and the lowest of our mechanisms for each, r²SCAN+rVV10 was off by 0.33 eV on average (15% of their mean size), and too high in 4. On the same structures the error was 0.34 eV (15%) in HSE06-D3(BJ), 0.43 eV (19%) in rev-vdW-DF2, 0.49 eV (21%) in RPBE. Of 8 differences over 0.3 eV between those cases, r²SCAN+rVV10 had the right sign in 8, and was off by 0.63 eV (39%) on average. Most of the references rest on desorption peaks with an assumed prefactor, and are uncertain by about 15%. The largest misses, on diamond, are each for one mechanism. RPBE has no dispersion term, so can put a state that dispersion binds, as it does a large adsorbed molecule, far too high. The methods' agreement is therefore also counted without it. A value “on a cluster” is a hybrid's on the slab, corrected to the named method on a cluster that is cut from it, and so isn't independent of that hybrid's."], "members": [{"member": "at two neighbouring atoms of a step's edge (Ge–CH₃ and Ge–H)", "note": "Its own record lists a doubt.", "r²SCAN+rVV10": 1.26, "HSE06-D3(BJ)": 1.34, "rev-vdW-DF2": 1.2, "RPBE": 0.69}, {"member": "at two neighbouring atoms of a step's edge (Si–CH₃ and Ge–H)", "note": "Its own record lists a doubt.", "r²SCAN+rVV10": 1.68, "HSE06-D3(BJ)": 1.74, "rev-vdW-DF2": 1.64, "RPBE": 1.11}, {"member": "at two neighbouring atoms of a step's edge (Si–CH₃ and Si–H)", "note": "Its own record lists a doubt.", "r²SCAN+rVV10": 1.95, "HSE06-D3(BJ)": 1.99, "rev-vdW-DF2": 1.95, "RPBE": 1.43}], "agreement": {"margin": 0.03, "all methods but RPBE": {"on_each_member's_sign": {"agree": 3, "disagree": 0}, "on_each_pair's_order": {"agree": 3, "disagree": 0}}, "all methods": {"on_each_member's_sign": {"agree": 3, "disagree": 0}, "on_each_pair's_order": {"agree": 3, "disagree": 0}}, "HSE06-D3(BJ) against r²SCAN+rVV10": {"on_each_member's_sign": {"agree": 3, "disagree": 0}, "on_each_pair's_order": {"agree": 3, "disagree": 0}, "mean_difference": 0.06, "mean_absolute_difference_as_percent_of_the_mean_size": 3.7, "mean_absolute_difference_in_changes_between_members_as_percent_of_their_mean_size": 5.8}, "rev-vdW-DF2 against r²SCAN+rVV10": {"on_each_member's_sign": {"agree": 3, "disagree": 0}, "on_each_pair's_order": {"agree": 3, "disagree": 0}, "mean_difference": -0.0333, "mean_absolute_difference_as_percent_of_the_mean_size": 2.0, "mean_absolute_difference_in_changes_between_members_as_percent_of_their_mean_size": 8.7}, "RPBE against r²SCAN+rVV10": {"on_each_member's_sign": {"agree": 3, "disagree": 0}, "on_each_pair's_order": {"agree": 3, "disagree": 0}, "mean_difference": -0.553, "mean_absolute_difference_as_percent_of_the_mean_size": 33.9, "mean_absolute_difference_in_changes_between_members_as_percent_of_their_mean_size": 7.2}}}]}